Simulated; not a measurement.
{"formula": "MnSO3", "space_group": "P2_1/c", "property": "band gap and magnetic moments under pressure", "method": {"name": "r²SCAN+U (U = 1.7 eV on Mn), from cells of slightly less and more volume with the shape and atoms relaxed, at 0 K", "program": "dft", "known_error": "In our tests of r²SCAN on nine mostly stiff crystals without moments, the gap's dE/d ln V was on average 1.0 eV from the measured one and its dE/dP 7 meV per GPa, though a soft crystal's error per GPa can be many times that, and those tests say nothing of a magnet's slopes."}, "notes": ["The remaining notes are on the crystal's structure and ground state.", "In our tests on oxides of divalent Mn or Ni, the gap in r²SCAN with a U was mostly too narrow, by up to 1.8 eV.", "r²SCAN+U can choose the wrong magnetic order, or give one to a crystal that really has none."], "caution": "Some of these results are doubtful; see the notes after them.", "values": {"gap_slope_with_pressure_meV_per_GPa": null, "gap_slope_with_log_volume_eV": null, "least_direct_gap_slope_with_log_volume_eV": null, "log_moment_slope_with_log_volume": 0.04, "hydrostatic_bulk_modulus_GPa": 36.3}, "structure": {"cell": {"a": 5.439, "b": 12.251, "c": 8.271, "beta": 100.74}, "sites": [["Mn", "4e", 0.1136, 0.2452, 0.1551], ["Mn", "4e", 0.3308, 0.5784, 0.1167], ["S", "4e", 0.0833, 0.5206, 0.7435], ["S", "4e", 0.4821, 0.6752, 0.5121], ["O", "4e", 0.0276, 0.5955, 0.2602], ["O", "4e", 0.0948, 0.079, 0.6578], ["O", "4e", 0.2683, 0.7396, -0.002], ["O", "4e", 0.2777, 0.2413, 0.9213], ["O", "4e", 0.3308, 0.5166, 0.8686], ["O", "4e", 0.4732, 0.1588, 0.1653]], "relaxed_in": "r²SCAN+U (U = 1.7 eV on Mn)", "starting_structure": "a measured one from the Crystallography Open Database"}, "ground_state": {"method": "r²SCAN+U", "program": "dft", "energy_above_hull_meV_per_atom": 93, "band_gap_eV": 4.54, "magnetic_order": "antiferromagnetic"}, "notes_on_the_results": {"notes": ["With 2% less and more volume (steps of 0.02 in ln V), and the shape and atoms relaxed, in the same magnetic order, the pressure changes by +0.79 and −0.66 GPa, which is a bulk modulus of 36.3 GPa. Each 1% of volume changes a by 0.05%, b by 0.45% and c by 0.51%, and the angles too.", "The r²SCAN+U gap changes by −18 meV when squeezed and by +10 meV when stretched. Those make no single slope. The squeezed side alone gives a dE/d ln V of 0.92 eV and the stretched side 0.50, and neither counts as a result.", "The least direct gap changes by −18 meV when squeezed and by +10 meV when stretched. Those make no single slope. The squeezed side alone gives a dE/d ln V of 0.92 eV and the stretched side 0.50, and neither counts as a result.", "The integral of the spin density's size, which is 0.98 μB per atom, changes by −0.08% when squeezed and by +0.08% when stretched, so d ln m/d ln V is 0.04."]}, "run_times": {"this_property": ["r²SCAN+U relaxation in a fixed cell, 7 runs (80 atoms, 45 k-points, spin-polarised): from 2.0 min (4 steps) to 3.5 min (5 steps) on 16 vCPUs, summing to 19 min.", "r²SCAN+U single point with band energies, 3 runs (80 atoms, 45 k-points, bands at 28 k-points, spin-polarised): 93 s to 2.2 min each on 16 vCPUs (AMD EPYC), summing to 5.5 min.", "Together these used 6.7 vCPU-hours."]}}